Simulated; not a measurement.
{"step": "CO2* → CO* + O*", "face": "θ-CuAl₂(001)", "about": "Part of a network of reactions for the thermal atomic layer deposition of CuAl2 on itself. The slab was cut from the crystal at rev-vdW-DF2's lattice (a = 6.044, c = 4.870 Å), and is 7.1 Å thick, with its lowest 55% of atoms held and Al outermost. In rev-vdW-DF2 it had the lowest surface energy of 29 endings of 9 low-index faces that aren't polar, each in its smallest cell, at chemical potentials midway between those of the film's equilibria with its two neighbouring solids. In rev-vdW-DF2's tests of this slab with Cl, CO and an adatom, a finer k-mesh than the energies' moved an energy of adsorption by up to 0.07 eV (5.8%), a wider cell (where the site was the same) by 0.02 eV (1.8%), and more held layers by 0.10 eV (8.0%), where the percentages are of those energies' mean size. The film is taken to be this form of the crystal, though it may grow in another, or be amorphous.", "method": "Plane-wave PAW DFT in our DFT code. rev-vdW-DF2 made the structures and vibrations, from starts that learned potentials proposed, and r²SCAN+rVV10, optB88-vdW and RPBE are single points on those structures. optB88-vdW is close kin to rev-vdW-DF2, so their agreement shows little, and RPBE has no dispersion, so it binds large fragments too weakly. A star marks what is adsorbed. Each fragment is alone in its cell on a clean face, where a film that grows is crowded and rough. Energies are electronic, with no zero-point energy unless they say so. The slab is Al64Cu24, with its lowest 48 atoms held, in a cell of 1.46 nm² by 22.5 Å, with a dipole correction. Its k-mesh is 3×3 for structures and 3×3 for energies, which are extrapolated from a Gaussian smearing of 0.2 eV. Each energy had a search for lower electronic states. rev-vdW-DF2's also tested for a magnet, and the other methods have spin only where it found one. Wavenumbers are with the slab held still, so by the reduced mass the stretch of a bond to one of its atoms is too low, by up to about half where that atom is much the lighter. Reactants and products are each at their lowest found, and apart, from runs that aren't among those timed here. Free molecules and solids were relaxed in rev-vdW-DF2 too, in cells and meshes of their own, and each method has one cutoff for them and the slab. Atoms count as bonded within 1.22 times the sum of their covalent radii plus 0.1 Å, and hollows of different stacking aren't told apart.", "search": "The learned potential PET-MAD began 18 scans and 40 guesses with the bonds half made, and refined the lowest, which it also tried at 24 other places. Another learned potential climbed from 32 copies of the lowest tops. DFT tried 3 of the lowest paths, and a lower one may exist. Moves between sites and conformers are taken to be faster than the step. One calculator jumped between all these structures, which is the likely cause of any warning on its trajectory's energy.", "known_errors": ["Against 15 barriers of small molecules on Ru, Rh, Ir and NiAl, derived from measurements (three are those of functionals that match molecular beams, one of them RPBE), the mean absolute error was 0.41 eV (46% of the mean size) in rev-vdW-DF2, 0.50 (55%) in r²SCAN+rVV10, 0.35 (39%) in optB88-vdW and 0.16 (18%) in RPBE. On average rev-vdW-DF2 put the 7 from the gas 0.56 eV (77%) too low, the 5 splittings on the surface 0.29 eV (31%) too low and the 3 recombinations 0.28 eV (22%) too high. In rev-vdW-DF2, 29 differences between them of over 0.2 eV (0.87 on average) were 58% off, and 86% had the right sign. So rev-vdW-DF2 missed our pass mark (0.2 eV and 25%, with differences under 50% off and 85% right in sign). RPBE met it. Trends between faces are barely tested. No measured case had a halogen, a precursor or a large ligand, or was on Mo or a silicide.", "A random 162 steps were searched again on PET-MAD alone, about three times as hard and from another seed. In rev-vdW-DF2 its top was over 0.1 eV lower (about 14% of a typical barrier) in 24, and that much higher in 11. Only 10 of the lower ones were converged saddles that lead to the products, and those were at most 0.5 eV lower.", "As a test of the program alone, VASP made r²SCAN+rVV10 single points on the same structures for 1099 steps of smaller fragments without spin. Its barriers differed from our DFT code's by a mean 0.004 eV (0.6% of their mean size), and by at most 0.03."], "outcome": "The top is a saddle that was converged on DFT's forces, with a negative curvature along its mode. DFT relaxations from its two sides gave the structures before and after it. Those could stop at 0.05 eV/Å, so either may be a shelf and no true minimum. The saddle's mode hardly changes the reacting O–C distance, so it's mainly another motion, such as a turn, a slide or an approach to the slab.", "top_above_the_reactants_eV": {"rev-vdW-DF2": 0.45, "r²SCAN+rVV10": 0.58, "optB88-vdW": 0.43, "RPBE": 0.41, "range": "0.17 eV, 36% of their mean size (0.15 eV without RPBE)"}, "top_above_the_free_molecule_eV": {"rev-vdW-DF2": -0.98, "r²SCAN+rVV10": -1.13, "optB88-vdW": -1.14, "RPBE": -0.28, "range": "0.86 eV, 97% of their mean size (0.16 eV without RPBE)", "signs": "agree"}, "reaction_energy_eV": {"rev-vdW-DF2": -0.73, "r²SCAN+rVV10": -0.55, "optB88-vdW": -0.83, "RPBE": -0.57, "range": "0.28 eV, 42% of their mean size (0.28 eV without RPBE)", "signs": "agree"}, "rates": {"about": "By transition-state theory, at kT/h over the highest in free energy of the top and the two sides, with no tunnelling, diffusion or count of equivalent paths. Where two fragments meet, a constant is per site, and is to be multiplied by both coverages. The adsorbate's atoms vibrate harmonically on a rigid slab, with imaginary modes and those under 50 cm⁻¹ raised to that, which understates the entropy of what is loosely bound.", "°C": [200, 300, 400], "forward": {"rev-vdW-DF2_zero_point_change_to_the_top_eV": -0.03, "rev-vdW-DF2_prefactor_over_the_top_at_300_°C_per_s": "6.2e+12", "log10_rate_constant_per_s": {"rev-vdW-DF2": [8.3, 9.1, 9.7], "r²SCAN+rVV10": [6.9, 8.0, 8.7], "optB88-vdW": [8.5, 9.3, 9.8], "RPBE": [8.7, 9.4, 10.0], "range": [1.8, 1.4, 1.3], "range_without_RPBE": [1.6, 1.3, 1.1]}}, "backward": {"rev-vdW-DF2_zero_point_change_to_the_top_eV": 0.03, "rev-vdW-DF2_prefactor_over_the_top_at_300_°C_per_s": "1.1e+13", "log10_rate_constant_per_s": {"rev-vdW-DF2": [0.1, 2.3, 3.9], "r²SCAN+rVV10": [0.6, 2.8, 4.3], "optB88-vdW": [-0.8, 1.7, 3.4], "RPBE": [2.2, 4.1, 5.4], "range": [3.0, 2.4, 2.0], "range_without_RPBE": [1.4, 1.1, 0.9]}}, "from_the_gas": {"about": "Of an ideal gas that is trapped at every collision, and then either leaves or takes this step, on 15 sites a nm².", "collisions_per_site_and_s_at_10_Pa": [12000.0, 11000.0, 10000.0], "log10_chance_per_collision": {"rev-vdW-DF2": [0.0, 0.0, 0.0], "r²SCAN+rVV10": [0.0, 0.0, 0.0], "optB88-vdW": [0.0, 0.0, 0.0], "RPBE": [-0.8, -1.3, -1.6], "range": [0.8, 1.3, 1.6], "range_without_RPBE": [0.0, 0.0, 0.0]}}}, "in_rev-vdW-DF2": {"apart": {"CO2*": "O to 1 Al (×2); C to 1 Al", "CO*": "C to 3 Al and 1 Cu; O to 2 Al", "O*": "O to 3 Al"}, "along_the_path": {"before": {"eV_against_the_top_on_the_structures_mesh": -0.45, "parting_O1–C2_Å": 1.31, "bonded": "O to 1 Al (×2); C to 1 Al"}, "top": {"eV_against_the_top_on_the_structures_mesh": 0.0, "parting_O1–C2_Å": 1.45, "bonded": "O to 2 Al; C to 1 Al"}, "after": {"eV_against_the_top_on_the_structures_mesh": -1.15, "parting_O1–C2_Å": 3.32, "bonded": "O to 3 Al; C to 3 Al"}}, "at_the_top": {"bonds_to_the_slab_Å": {"O1–Al(s)": [1.9, 2.0], "C2–Al(s)": [2.04]}, "own_bonds_Å": {"O1–C2": 1.45, "C2–O3": 1.21}, "bader_charge_e": -1.77, "bader_charges_e": {"O1": -1.4, "C2": 0.79, "O3": -1.16}, "work_function_eV": {"clean": 4.06, "with_it": 4.25}, "largest_move_of_a_slab_atom_Å": 0.82, "wavenumbers_cm-1": "51i 159 228 278 353 460 593 781 1636", "structure_Å": "O1 0.00 0.00 1.29; C2 1.41 0.01 1.62; O3 1.81 -0.93 2.28; Al(s) -0.86 1.46 0.23; Al(s) -0.47 -1.50 0.23; Al(s) 2.39 1.22 0.31"}}, "notes": ["No barrier was sought between the gas and its adsorbed state."], "notes_on_the_results": {"doubts": ["The top moves an atom of the slab by 0.82 Å, so it doesn't simply lie on the face as that was cut."]}, "run_times": ["a search for a fragment's poses with the learned potential PET-MAD (91 atoms): 268 s on 16 vCPUs (AMD EPYC).", "a search for a step's saddles with the learned potential PET-MAD (91 atoms): 599 s on 16 vCPUs (AMD EPYC).", "rev-vdW-DF2 search for a saddle and its ends in our DFT code, with the learned potential PET-MAD choosing the steps, 2 runs (91 atoms): 468 to 900 s each on 16 vCPUs (AMD EPYC).", "rev-vdW-DF2 relaxation of a slab in our DFT code (88 atoms): 45 s on 16 vCPUs (AMD EPYC).", "rev-vdW-DF2 single point on a slab in our DFT code, with a search for lower electronic states, 3 runs (88 to 91 atoms): 23 to 224 s each on 16 vCPUs (AMD EPYC).", "r²SCAN+rVV10 single point on a slab in our DFT code, with a search for lower electronic states, 2 runs (88 to 91 atoms): 96 to 130 s each on 16 vCPUs (AMD EPYC).", "optB88-vdW single point on a slab in our DFT code, with a search for lower electronic states, 2 runs (88 to 91 atoms): 29 to 62 s each on 16 vCPUs (AMD EPYC).", "RPBE single point on a slab in our DFT code, with a search for lower electronic states, 2 runs (88 to 91 atoms): 28 to 33 s each on 16 vCPUs (AMD EPYC).", "searches for saddles and their ends with a learned potential, and not DFT (91 atoms): 33 s on one shared H100.", "rev-vdW-DF2 force constants of an adsorbate by finite differences in our DFT code (91 atoms): 423 s on 16 vCPUs (AMD EPYC)."]}